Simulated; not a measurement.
{"formula": "NbBr5", "space_group": "P-1", "property": "relaxed structure and ground state", "method": {"name": "optB86b-vdW", "program": "VASP 6.6.1", "in_general": "The crystal is relaxed with density functional theory in VASP, a plane-wave PAW code, using optB86b-vdW, a nonlocal van der Waals functional, with spin. DFT starts from a learned potential's guess (PET-MAD or PET-OMat) where that lies near the starting structure, and from the starting structure too where the guess goes far. A few collinear magnetic orders are tried wherever a moment survives, and the relaxation keeps the starting symmetry unless such an order lowers it. All this is at 0 K, for perfectly ordered crystals, without zero-point energy, spin–orbit coupling or a Hubbard U. VASP gives the energies, forces and stresses, and our own optimiser moves the atoms and the cell, with the stress corrected for the finite cutoff."}, "values": {"volume_Å3_per_atom": 30.58, "density_g_per_cm3": 4.46, "formation_energy_eV_per_atom": -0.875, "band_gap_eV": 1.48, "least_direct_gap_eV": 1.56, "magnetic_order": "none"}, "structure": {"cell": {"a": 6.482, "b": 7.064, "c": 9.61, "alpha": 108.95, "beta": 90.88, "gamma": 116.16}, "sites": [["Nb", "2i", 0.1073, 0.2222, 0.2235], ["Br", "2i", 0.0766, 0.8137, 0.561], ["Br", "2i", 0.1246, 0.6152, 0.8521], ["Br", "2i", 0.2487, 0.188, 0.9544], ["Br", "2i", 0.3115, 0.0038, 0.2477], ["Br", "2i", 0.4579, 0.5872, 0.335]], "relaxed_in": "optB86b-vdW", "starting_structure": "a measured one from the Crystallography Open Database", "before_relaxation": {"space_group": "P-1", "cell": {"a": 6.461, "b": 7.031, "c": 9.584, "alpha": 108.84, "beta": 90.89, "gamma": 116.16}, "sites": [["Nb", "2i", 0.1066, 0.2225, 0.2237], ["Br", "2i", 0.0778, 0.815, 0.5637], ["Br", "2i", 0.1233, 0.6183, 0.8526], ["Br", "2i", 0.2479, 0.1873, 0.9552], ["Br", "2i", 0.3074, 0.0057, 0.2482], ["Br", "2i", 0.4542, 0.5844, 0.3336]]}}, "measured": ["Measured at 215 K: a = 6.461 Å, b = 7.031 Å, c = 9.584 Å, α = 108.84°, β = 90.89° and γ = 116.16° (Tragl and Meyer, Zeitschrift für Kristallographie - New Crystal Structures 222, 161, 2007; COD 8102968). The relaxed volume is 1.0% larger. In the measured cell, the relaxed fractional coordinates put every atom within 0.04 Å of its measured place."], "notes_on_the_results": {"notes": ["Relaxed NbBr₅: space group P-1, 12 atoms in the primitive cell, 30.58 Å³ per atom, 4.46 g/cm³", "Neighbours: Nb has 6 Br at 2.43 to 2.73 Å [NbBr₆ octahedron, uneven bonds, angles 80 to 102°]. Br1 has 1 Nb at 2.43 Å. Br2 has 1 Nb at 2.48 Å. Br3 has 2 Nb at 2.72 and 2.73 Å (100° apart). Br4 has 1 Nb at 2.49 Å. Br5 has 1 Nb at 2.43 Å.", "The strongest bonds, judged by their lengths, form separate Nb₂Br₁₀ groups, and the shortest contact between those is Br–Br at 3.68 Å.", "Formation energy: −0.875 eV per atom, from bcc Nb (space group Im-3m) and solid Br₂ (space group Cmce).", "Magnetism: no moments survive from a start with parallel spins.", "Band gap (optB86b-vdW): 1.48 eV, indirect, from a point near k = (0.14, −0.13, 0.04) to a point near k = (0.28, 0.19, −0.34). The least direct gap is 1.56 eV, at a point near k = (−0.19, 0.13, 0.01). Here k is in the reciprocal axes of the conventional cell."]}, "run_times": {"this_calculation": ["VASP, optB86b-vdW single point (12 atoms, 18 k-points, spin-polarised, light settings): 2.0 min on 16 vCPUs (AMD EPYC).", "The learned potential PET-OMat, finite-difference Hessian to precondition DFT's relaxation, 2 runs (12 atoms): 9 to 11 s each on 4 vCPUs (Intel Xeon).", "VASP, optB86b-vdW relaxation, 2 runs (12 atoms): 6.2 min (75 k-points, 3 steps) and 6.5 min (18 k-points, 7 steps) on 16 vCPUs.", "VASP, optB86b-vdW single point with band energies (12 atoms, 32 k-points, bands at 193 k-points): 4.2 min on 16 vCPUs (AMD EPYC).", "Together these used 5.1 vCPU-hours."]}}